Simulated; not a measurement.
{"formula": "NbNi2Rh6", "space_group": "C2/m", "property": "relaxed structure and formation energy", "method": {"name": "r²SCAN", "program": "dft", "known_error": "On magnetic metals in our tests, it missed measured formation enthalpies by 0.08 eV per atom and volumes by 2% on average. Its competing phases and elements may have used any of our builds. Put on one zero, their energies agreed within 0.13 meV per atom in nine of ten, but about one magnetic run in fifty ended in another state."}, "notes": ["A learned potential took the relaxation's first steps, and DFT finished it. No distortion of lower symmetry was looked for, except any that an order of spins or orbitals brings, so the crystal may be unstable against one.", "The hull is built from a list of measured and predicted phases of these elements, in the same method. Most of those were relaxed by a learned potential and then loosely by DFT, which in a few left the potential's cell as it was.", "In our tests the cohesive energies of 22 transition metals missed by 0.4 eV per atom on average, and a compound carries its elements' errors in proportion.", "The states at the Fermi level are averaged over about 0.1 eV.", "A label such as Rh1 counts that element's sites, in the structure's order.", "The formation energy is relative to bcc Nb, ferromagnetic fcc Ni and fcc Rh.", "Our list of phases has no other structure of this formula, so none was compared.", "r²SCAN can give a metal moments that are too large, or that the real one lacks, and can choose the wrong order."], "caution": "Some of these results are doubtful; see the notes after them.", "structure": {"cell": {"a": 8.391, "b": 3.79, "c": 7.985, "beta": 107.18}, "sites": [["Nb", "2a", 0, 0, 0], ["Ni", "4i", 0.327, 0, 0.774], ["Rh", "4i", 0.006, 0, 0.33], ["Rh", "4i", 0.3358, 0, 0.1153], ["Rh", "4i", 0.3348, 0, 0.4475]], "relaxed_in": "r²SCAN", "before_relaxation": {"source": "a calculated one from the Alexandria database", "space_group": "C2/m", "cell": {"a": 8.506, "b": 3.823, "c": 8.089, "beta": 107.43}, "sites": [["Nb", "2a", 0, 0, 0], ["Ni", "4i", 0.3287, 0, 0.7751], ["Rh", "4i", 0.0053, 0, 0.3303], ["Rh", "4i", 0.3353, 0, 0.1158], ["Rh", "4i", 0.3346, 0, 0.447]]}}, "values": {"formation_energy_eV_per_atom": -0.184, "energy_above_hull_meV_per_atom": 75, "cohesive_energy_eV_per_atom": 5.56, "band_gap_eV": 0.0, "states_at_fermi_level_per_eV_per_atom": 1.12, "unenhanced_sommerfeld_coefficient_mJ_per_K2_per_mol_of_atoms": 2.65, "density_g_per_cm3": 11.33, "volume_Å3_per_atom": 13.48, "magnetic_order": "ferromagnetic", "kind_of_order_is_decided_in_this_method": false, "net_moment_μB_per_formula_unit": 1.95, "dimensions_of_bonding": 3, "is_polar": false, "nearest_neighbours_Å": {"Nb–Rh": 2.62, "Ni–Rh": 2.63}, "neighbours": {"Nb": "8 Rh (2 at 2.62, 4 at 2.66 and 2 at 2.69 Å) and 4 Ni at 2.72 Å [cuboctahedron]", "Ni": "10 Rh at 2.63 to 2.70 Å and 2 Nb at 2.72 Å [cuboctahedron]", "Rh1": "1 Nb at 2.62 Å, 3 Ni (2 at 2.63 and 1 at 2.67 Å) and 8 Rh at 2.64 to 2.75 Å [cuboctahedron]", "Rh2": "4 Ni (2 at 2.64 and 2 at 2.70 Å), 5 Rh (1 at 2.65, 2 at 2.67 and 2 at 2.74 Å) and 3 Nb (2 at 2.66 and 1 at 2.69 Å) [cuboctahedron]", "Rh3": "3 Ni (1 at 2.63 and 2 at 2.67 Å) and 9 Rh at 2.64 to 2.71 Å [cuboctahedron]"}, "shortest_distances_of_other_pairs_Å": {"Nb–Nb": 3.79, "Ni–Ni": 3.79}, "lowest_mixture_of_other_formulas": [{"formula": "NbRh3", "space_group": "P6_3/mmc", "share_of_atoms": 0.444, "formation_energy_eV_per_atom": -0.582, "structure_is_from": "the Materials Project"}, {"formula": "Ni4Rh", "space_group": "I4/m", "share_of_atoms": 0.278, "formation_energy_eV_per_atom": -0.002, "structure_is_from": "Alexandria"}, {"formula": "Rh", "share_of_atoms": 0.278}], "energy_above_that_mixture_meV_per_atom": 75}, "notes_on_the_results": {"notes": ["Another state ties with parallel spins, which are shown by convention.", "The magnetic order is undecided, since the lowest states are too close to rank with confidence."]}, "run_times": {"relaxation_and_ground_state": ["The learned potential PET-OMat, first guess at the structure, which DFT may not use (9 atoms): 10 s on 4 vCPUs (AMD EPYC).", "r²SCAN single point, 2 runs (9 atoms): 14 s (288 k-points, light settings) and 19 s (72 k-points, spin-polarised) on 4 vCPUs (Intel Xeon).", "r²SCAN single point, 32 runs (spin-polarised): from 8 s (9 atoms, 288 k-points, light settings) to 91 s (18 atoms, 150 k-points, light settings) on 16 vCPUs, summing to 12 min.", "r²SCAN relaxation, 2 runs (spin-polarised): 22 s (9 atoms, 300 k-points, 6 steps) and 53 s (18 atoms, 392 k-points, 4 steps) on 16 vCPUs (AMD EPYC).", "r²SCAN single point with band energies (9 atoms, 784 k-points, bands at 514 k-points, spin-polarised): 31 s on 16 vCPUs (AMD EPYC).", "Together these used 3.7 vCPU-hours."]}}